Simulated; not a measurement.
{"step": "Rh(hfac)* → Rh* + hfac*", "abbreviations": {"hfac": "hexafluoroacetylacetonate, C5HO2F6"}, "face": "Rh(211)", "about": "Part of a network of reactions for the thermal atomic layer deposition of Rh on itself. The slab was cut from the crystal at rev-vdW-DF2's lattice (a = 3.811 Å), and is 8.4 Å thick, with its lowest 50% of atoms held. It has (111) terraces three atoms wide, between (100) steps. In rev-vdW-DF2's tests of this slab with Cl, CO and an adatom, a finer k-mesh than the energies' moved an energy of adsorption by up to 0.02 eV (1.3%), a wider cell (where the site was the same) by 0.006 eV (0.4%), and more held layers by 0.03 eV (1.7%), where the percentages are of those energies' mean size. The clean slab has no moment in rev-vdW-DF2, but r²SCAN+rVV10 has a magnetic state that is 2 meV an atom lower, which isn't used.", "method": "Plane-wave PAW DFT in our DFT code. rev-vdW-DF2 made the structures and vibrations, from starts that learned potentials proposed, and r²SCAN+rVV10, optB88-vdW and RPBE are single points on those structures. optB88-vdW is close kin to rev-vdW-DF2, so their agreement shows little, and RPBE has no dispersion, so it binds large fragments too weakly. A star marks what is adsorbed. Each fragment is alone in its cell on a clean face, where a film that grows is crowded and rough. Energies are electronic, with no zero-point energy unless they say so. The slab is Rh120, with its lowest 60 atoms held, in a cell of 1.78 nm² by 25 Å, with a dipole correction. Its k-mesh is 2×2 shifted for structures and 2×2 shifted for energies, which are extrapolated from a Gaussian smearing of 0.2 eV. Each energy had a search for lower electronic states. rev-vdW-DF2's also tested for a magnet, and the other methods have spin only where it found one. Wavenumbers are with the slab held still, so by the reduced mass the stretch of a bond to one of its atoms is too low, by up to about half where that atom is much the lighter. Reactants and products are each at their lowest found, and apart, from runs that aren't among those timed here. Atoms count as bonded within 1.22 times the sum of their covalent radii plus 0.1 Å, and hollows of different stacking aren't told apart.", "search": "The learned potential PET-MAD began 32 scans, and refined the lowest, which it also tried at 24 other places. Another learned potential climbed from 32 copies of the lowest tops. DFT tried 3 of the lowest paths, and a lower one may exist. Moves between sites and conformers are taken to be faster than the step. One calculator jumped between all these structures, which is the likely cause of any warning on its trajectory's energy.", "known_errors": ["Against 15 barriers of small molecules on Ru, Rh, Ir and NiAl, derived from measurements (three are those of functionals that match molecular beams, one of them RPBE), the mean absolute error was 0.41 eV (46% of the mean size) in rev-vdW-DF2, 0.50 (55%) in r²SCAN+rVV10, 0.35 (39%) in optB88-vdW and 0.16 (18%) in RPBE. On average rev-vdW-DF2 put the 7 from the gas 0.56 eV (77%) too low, the 5 splittings on the surface 0.29 eV (31%) too low and the 3 recombinations 0.28 eV (22%) too high. In rev-vdW-DF2, 29 differences between them of over 0.2 eV (0.87 on average) were 58% off, and 86% had the right sign. So rev-vdW-DF2 missed our pass mark (0.2 eV and 25%, with differences under 50% off and 85% right in sign). RPBE met it. Trends between faces are barely tested. No measured case had a halogen, a precursor or a large ligand, or was on Mo or a silicide.", "In all 26 whole reactions that were checked against tabulated enthalpies (of metal halides, carbonyls and RuO₄), all four methods put the way from the gaseous precursor to the film too far uphill, by a mean 1.6 to 1.9 eV a molecule (47% to 57% of the mean size). Their spread doesn't show this error, and how it's shared among the steps is unknown.", "A random 162 steps were searched again on PET-MAD alone, about three times as hard and from another seed. In rev-vdW-DF2 its top was over 0.1 eV lower (about 14% of a typical barrier) in 24, and that much higher in 11. Only 10 of the lower ones were converged saddles that lead to the products, and those were at most 0.5 eV lower.", "As a test of the program alone, VASP made r²SCAN+rVV10 single points on the same structures for 1099 steps of smaller fragments without spin. Its barriers differed from our DFT code's by a mean 0.004 eV (0.6% of their mean size), and by at most 0.03."], "outcome": "The top is a saddle that was converged on DFT's forces, with a negative curvature along its mode. DFT relaxations from its two sides gave the structures before and after it. Those could stop at 0.05 eV/Å, so either may be a shelf and no true minimum. The saddle's mode hardly changes the reacting Rh–O distance, so it's mainly another motion, such as a turn, a slide or an approach to the slab.", "top_above_the_reactants_eV": {"rev-vdW-DF2": 0.74, "r²SCAN+rVV10": 0.74, "optB88-vdW": 0.7, "RPBE": 0.58, "range": "0.16 eV, 23% of their mean size (0.04 eV without RPBE)"}, "reaction_energy_eV": {"rev-vdW-DF2": 0.01, "r²SCAN+rVV10": -0.07, "optB88-vdW": 0.06, "RPBE": 0.44, "range": "0.51 eV, 352% of their mean size (0.13 eV without RPBE)", "signs": "differ"}, "rates": {"about": "By transition-state theory, at kT/h over the highest in free energy of the top and the two sides, with no tunnelling, diffusion or count of equivalent paths. Where two fragments meet, a constant is per site, and is to be multiplied by both coverages. The adsorbate's atoms vibrate harmonically on a rigid slab, with imaginary modes and those under 50 cm⁻¹ raised to that, which understates the entropy of what is loosely bound.", "°C": [200, 300, 400], "forward": {"rev-vdW-DF2_zero_point_change_to_the_top_eV": -0.04, "rev-vdW-DF2_prefactor_over_the_top_at_300_°C_per_s": "1.2e+13", "log10_rate_constant_per_s": {"rev-vdW-DF2": [5.5, 6.9, 7.8], "r²SCAN+rVV10": [5.5, 6.9, 7.8], "optB88-vdW": [5.9, 7.2, 8.1], "RPBE": [7.2, 8.3, 9.0], "range": [1.7, 1.4, 1.2], "range_without_RPBE": [0.4, 0.3, 0.3]}}, "backward": {"rev-vdW-DF2_zero_point_change_to_the_top_eV": -0.01, "rev-vdW-DF2_prefactor_over_the_top_at_300_°C_per_s": "2.9e+13", "log10_rate_constant_per_s": {"rev-vdW-DF2": [5.7, 7.1, 8.1], "r²SCAN+rVV10": [4.8, 6.4, 7.5], "optB88-vdW": [6.7, 7.9, 8.8], "RPBE": [12.0, 12.3, 12.5], "range": [7.2, 5.9, 5.0], "range_without_RPBE": [1.9, 1.5, 1.3]}}}, "in_rev-vdW-DF2": {"apart": {"Rh(hfac)*": "Rh to 5 Rh; O to 1 Rh; C to 1 Rh (×2)", "Rh*": "Rh to 5 Rh", "hfac*": "O to 2 Rh (×2); C to 1 Rh (×3)"}, "along_the_path": {"before": {"eV_against_the_top_on_the_structures_mesh": -0.75, "parting_Rh1–O2_Å": 2.09, "bonded": "Rh to 5 Rh; C to 1 Rh (×2); O to 1 Rh"}, "top": {"eV_against_the_top_on_the_structures_mesh": 0.0, "parting_Rh1–O2_Å": 3.68, "bonded": "Rh to 5 Rh; C to 1 Rh (×3); O to 1 Rh"}, "after": {"eV_against_the_top_on_the_structures_mesh": -0.05, "parting_Rh1–O2_Å": 4.21, "bonded": "Rh to 5 Rh; O to 1 Rh (×2); C to 1 Rh (×3)"}}, "at_the_top": {"bonds_to_the_slab_Å": {"Rh1–Rh(s)": [2.54, 2.54, 2.6, 2.6, 2.69], "C3–Rh(s)": [2.27], "C4–Rh(s)": [2.18], "C6–Rh(s)": [2.15], "O7–Rh(s)": [2.06]}, "own_bonds_Å": {"O2–C3": 1.26, "C3–C4": 1.46, "C4–C6": 1.46, "C6–O7": 1.3, "C6–C8": 1.54, "C8–F9": 1.35, "C8–F10": 1.36, "C8–F11": 1.36, "C3–C12": 1.55, "C12–F13": 1.35, "C12–F14": 1.35, "C12–F15": 1.37}, "bader_charge_e": -0.8, "bader_charges_e": {"Rh1": 0.04, "O2": -1.04, "C3": 0.85, "C4": -0.11, "C6": 0.68, "O7": -0.97, "C8": 1.74, "F9": -0.64, "F10": -0.65, "F11": -0.61, "C12": 1.71, "F13": -0.61, "F14": -0.64, "F15": -0.63}, "work_function_eV": {"clean": 5.14, "with_it": 5.5}, "d_band_centre_of_the_bonded_atoms_when_clean_eV": -1.72, "largest_move_of_a_slab_atom_Å": 0.14, "wavenumbers_cm-1": "24i 28 36 50 54 56 70 86 107 114 119 174 176 209 220 240 290 313 363 378 409 419 476 500 537 547 610 631 676 710 761 821 881 975 1047 1058 1073 1101 1110 1179 1215 1339 1389 1480 3084", "structure_Å": "Rh1 0.00 0.00 0.74; O2 3.26 -0.71 2.30; C3 4.51 -0.67 2.35; C4 5.36 0.46 2.00; H5 6.44 0.33 2.14; C6 4.89 1.85 2.02; O7 3.64 2.19 2.05; C8 5.89 2.87 2.59; F9 5.55 4.15 2.31; F10 7.16 2.67 2.15; F11 5.92 2.76 3.94; C12 5.22 -1.87 3.03; F13 4.97 -1.85 4.36; F14 6.56 -1.90 2.86; F15 4.73 -3.07 2.56; Rh(s) 0.40 -1.32 -1.39; Rh(s) -0.15 1.39 -1.38; Rh(s) 2.24 0.46 -0.69; Rh(s) -1.80 -1.74 0.02; Rh(s) -2.33 0.91 0.02; Rh(s) 4.73 -0.42 0.11; Rh(s) 4.13 2.24 0.05"}}, "notes": ["Whatever has over nine atoms other than H is in a wider cell than the rest. Each energy is taken against its own cell's clean slab."], "run_times": ["a search for a fragment's poses with the learned potential PET-MAD (135 atoms): 1,429 s on 16 vCPUs (AMD EPYC).", "a search for a step's saddles with the learned potential PET-MAD (135 atoms): 3,592 s on 16 vCPUs (AMD EPYC).", "rev-vdW-DF2 search for a saddle and its ends in our DFT code, with the learned potential PET-MAD choosing the steps, 2 runs (135 atoms): 2,112 to 4,929 s each on 16 vCPUs (AMD EPYC, Intel Xeon).", "rev-vdW-DF2 relaxation of a slab in our DFT code (120 atoms): 124 s on 16 vCPUs (AMD EPYC).", "rev-vdW-DF2 single point on a slab in our DFT code, with a search for lower electronic states, 3 runs (120 to 135 atoms): 351 to 723 s each on 16 vCPUs (AMD EPYC, Intel Xeon).", "r²SCAN+rVV10 single point on a slab in our DFT code, with a search for lower electronic states, 2 runs (120 to 135 atoms): 295 to 881 s each on 16 vCPUs (AMD EPYC, Intel Xeon).", "optB88-vdW single point on a slab in our DFT code, with a search for lower electronic states, 2 runs (120 to 135 atoms): 85 to 160 s each on 16 vCPUs (AMD EPYC).", "RPBE single point on a slab in our DFT code, with a search for lower electronic states, 2 runs (120 to 135 atoms): 174 to 411 s each on 16 vCPUs (Intel Xeon).", "searches for saddles and their ends with a learned potential, and not DFT (135 atoms): 23 s on one shared H100.", "rev-vdW-DF2 force constants of an adsorbate by finite differences in our DFT code, 3 runs (135 atoms): 1,698 to 3,408 s each on 16 vCPUs (AMD EPYC, Intel Xeon)."]}